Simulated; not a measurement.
{"formula": "CuCoMnTe3", "space_group": "P2_1/m", "property": "band gap", "method": {"name": "HSE06, without phonons or spin–orbit coupling", "program": "dft", "known_error": "In our tests HSE06 left no gap in two magnets that are measured to have one of about 1 eV or more."}, "notes": ["The calculation keeps the crystal's symmetry, so it could miss a gap that needs orbitals or charges to order, or atoms to pair.", "The remaining notes are on the crystal's structure and ground state.", "r²SCAN+rVV10 can give a metal moments that are too large, or that the real one lacks, and can choose the wrong order."], "structure": {"cell": {"a": 7.623, "b": 3.786, "c": 10.237, "beta": 105.97}, "sites": [["Cu", "2e", 0.087, 0.25, 0.0828], ["Co", "2e", 0.5378, 0.25, 0.4319], ["Mn", "2e", 0.7212, 0.25, 0.7021], ["Te", "2e", 0.0795, 0.25, 0.8275], ["Te", "2e", 0.2284, 0.25, 0.4982], ["Te", "2e", 0.4425, 0.25, 0.1758]], "relaxed_in": "r²SCAN+rVV10", "starting_structure": "a calculated one from the Open Quantum Materials Database"}, "values": {"band_gap_eV": 0.0}, "ground_state": {"method": "r²SCAN+rVV10", "program": "dft", "energy_above_hull_meV_per_atom": 78, "band_gap_eV": 0.0, "band_gap_with_spin_orbit_eV": 0.0, "magnetic_order": "ferrimagnetic"}, "notes_on_the_results": {"notes": ["Neither spin has a gap at the Fermi level in HSE06."]}, "run_times": {"this_property": ["HSE06 single point with band energies (12 atoms, 70 k-points, bands at 14 k-points, spin-polarised): 1.8 min on 16 vCPUs (AMD EPYC).", "HSE06 single point with band energies (12 atoms, 70 k-points, bands at 14 k-points, spin-polarised): 81 s on 32 vCPUs (AMD EPYC).", "PBEsol+U single point, 2 runs (12 atoms, 12 k-points, spin-polarised): 10 to 11 s each on 4 vCPUs (AMD EPYC).", "PBEsol+U search for the lowest filling of the orbitals (12 atoms, 12 k-points, spin-polarised, light settings): 39 s on 4 vCPUs (AMD EPYC).", "Together these used 77 vCPU-minutes."]}}